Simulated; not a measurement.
{"formula": "Ba2MgAsP", "space_group": "Cmc2_1", "property": "band gap under pressure", "method": {"name": "r²SCAN+rVV10, from cells of slightly less and more volume with the shape and atoms relaxed, at 0 K", "program": "dft", "known_error": "In our tests of r²SCAN on nine mostly stiff crystals without moments, the gap's dE/d ln V was on average 1.0 eV from the measured one and its dE/dP 7 meV per GPa, though a soft crystal's error per GPa can be many times that."}, "caution": "Some of these results are doubtful; see the notes after them.", "values": {"gap_slope_with_pressure_meV_per_GPa": -19.8, "gap_slope_with_log_volume_eV": 0.8, "least_direct_gap_slope_with_log_volume_eV": null, "hydrostatic_bulk_modulus_GPa": 40.3}, "structure": {"cell": {"a": 4.509, "b": 17.039, "c": 8.137}, "sites": [["Ba", "4a", 0, 0.0446, 0], ["Ba", "4a", 0, 0.2064, 0.3359], ["Mg", "4a", 0, 0.4058, 0.1432], ["As", "4a", 0, 0.4427, 0.8047], ["P", "4a", 0, 0.1666, 0.7128]], "relaxed_in": "r²SCAN+rVV10", "starting_structure": "a calculated one from the Open Quantum Materials Database"}, "ground_state": {"method": "r²SCAN+rVV10", "program": "dft", "energy_above_hull_meV_per_atom": 1, "band_gap_eV": 1.09, "magnetic_order": "none"}, "notes_on_the_results": {"notes": ["With 2% less and more volume (steps of 0.02 in ln V), and the shape and atoms relaxed, the pressure changes by +0.84 and −0.77 GPa, which is a bulk modulus of 40.3 GPa. Each 1% of volume changes a by 0.28%, b by 0.39% and c by 0.33%.", "The r²SCAN+rVV10 gap changes by −17 meV when squeezed and by +15 meV when stretched, so dE/d ln V is 0.80 eV and dE/dP is −19.8 meV per GPa.", "The least direct gap changes by −8 meV when squeezed and by −10 meV when stretched. Those make no single slope. The squeezed side alone gives a dE/d ln V of 0.39 eV and the stretched side −0.50, and neither counts as a result.", "A slope of under 1 eV in the volume is within the method's error, so even its sign is unsure.", "The remaining notes are on the crystal's structure and ground state.", "At its size, the gap in r²SCAN+rVV10 is typically 20 to 40% too narrow, by our tests, and can be under half the real one."]}, "run_times": {"this_property": ["r²SCAN+rVV10 relaxation in a fixed cell, 6 runs (10 atoms, 144 k-points): from 11 s (2 steps) to 25 s (4 steps) on 16 vCPUs (AMD EPYC), summing to 1.9 min.", "r²SCAN+rVV10 single point with band energies, 3 runs (10 atoms, 45 k-points, bands at 30 k-points): 18 to 19 s each on 4 vCPUs (AMD EPYC), summing to 55 s.", "Together these used 34 vCPU-minutes."]}}